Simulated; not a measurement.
{"material": "amorphous SiO₂/largely crystalline HfO₂ with an oxide layer of Pm, at 10.9×10¹⁴ cations/cm²", "family": "thinner and thicker dipole layers between amorphous silica and largely crystalline hafnia", "design": {"dopant": "Pm", "codopant": null, "share": 50, "cations": 12}, "added_cations_1e14_per_cm2": {"Pm": 10.88}, "method": "Learned potentials made this structure. NEP89 quenched the two films, and PET-MAD relaxed them, and then, with every mass set to 25 u, melted the middle of the stack at 5000 K, held it at 3200 K for 4.5 ps, cooled it to 1400 K in 9 ps and then to 100 K, and relaxed it. r²SCAN in our DFT code at 500 eV (PAW, Γ point, dipole correction) then relaxed it for up to 12 steps, towards 0.12 eV/Å. Atoms tagged 0 stayed where the potentials put them, and those tagged 2 moved as one body. The undoped stacks' and crystalline oxides' values were calculated beforehand in our DFT code, with the same PAW files. A threshold shift is the vacuum step of a blank, which is the same stack with a layer of HfO₂, less this stack's. The learned potential is poor for open 4f shells, so it melted La in place of Pm, and only the DFT relaxation tells the two apart. There Pm is trivalent, with its 4f electrons held in the core, so their levels are left out of the gap. The blank's layer has as many cations as this one. What HSE06 adds to the blank is taken from a blank with eight. No cell was tested for whether bonds still join the silica to the hafnia.", "check_against_measurements": "At this dose the method failed its check. With La, Al and Y, mean shifts from the blank were 0.37 V off, where predicting no shift gives 0.29, though the three came out in the measured order. From the stack with no layer, which wasn't the check's zero, they were 0.20 V off. The measured values were interpolated or scaled from other doses, and the other elements and quantities are unchecked at this one. No measured shift was compared for Pm.", "limits": "There is no silicon channel, gate metal or fixed charge, and the layer was put at the interface by hand. The potentials have no explicit long-range electrostatics. PET-MAD's energies favour large dipoles more than r²SCAN's do, so it probably exaggerates differences between layers. The slab's free faces can set its gap. The melt's height is fixed by an assumed volume for each oxide, which the added thickness mostly repeats.", "note": "This is one small glass. Its step scatters from glass to glass by 0.6 to 1.2 V, depending on the layer, so only the mean of many is a prediction. A state's shares are as our DFT code divides it among the atoms, and another division would give other shares.", "caution": "Some of these results are doubtful; see the notes after them.", "zero_of_the_shifts": "The blank only adds HfO₂ to HfO₂, which should shift nothing, yet its vacuum step lies 0.41 ± 0.05 V from that of the stack with no layer, for an unknown cause. So the zero of these shifts is unsure by about that much, and those from the blank were mostly more negative than the measured ones.", "threshold_shift_of_all_cells_V": {"mean": -0.833, "standard_error": 0.078, "cells": 128, "mean_from_the_stack_with_no_layer": -0.423}, "r2SCAN": {"vacuum_step_hafnia_less_silica_eV": -0.009, "slab_gap_eV": 3.596, "highest_filled_state_shares": {"O": 0.94, "Si": 0.0, "Hf": 0.01, "Pm": 0.05}, "lowest_empty_state_shares": {"O": 0.61, "Si": 0.09, "Hf": 0.01, "Pm": 0.29}, "threshold_shift_V": -1.444, "largest_force_left_eV_per_angstrom": 0.349, "dopants": {"Pm": {"effective_coordination_number": 5.28, "oxygen_bond_angstrom": 2.357, "share_of_its_oxygens_on_Si": 0.39, "share_of_its_oxygens_on_Hf": 0.47}}, "Si_O_Si_bridges": 42, "oxygens_on_one_Si": 13, "O_O_bonds": 0}, "structure_from_the_learned_potentials": {"cell_angstrom": [10.5, 10.5, 31.0], "elements": "O Si O Si O O Si Si O Si O Si O O O O Si O O O O Si Si O O O Si O O O O O Si O O O O Si O O O O Si O O Si Si Si O O O Si O O Si O O O O O O Si Si O O O O O Si Si Si Si O O O O O Hf O Hf O Hf O O O O Hf O O O Hf O O O Hf Hf O O O O O Hf O O O Hf O O O O O Hf Hf Hf Hf Hf Hf O O Hf O O O O Hf Hf O Hf O O Hf O Hf O O O O Hf Hf Hf O O O O Pm O Pm O Pm O O O Pm O Pm O O Pm O Pm Pm O Pm O O O Pm O O O O O Pm Pm", "tags": "110001111000001110101000011001101010100010010100000011001001111111111100121211121111221212211211111221221222122112122122212212122222111122121211111111111111111111111111111111", "positions_angstrom": [[7.245, 5.326, 20.074], [2.499, 2.079, 10.779], [5.775, 4.204, 5.606], [0.482, 7.724, 6.249], [7.397, 4.171, 7.615], [1.006, 2.575, 11.229], [5.961, 5.634, 15.993], [8.201, 3.542, 15.954], [9.684, 8.122, 11.977], [7.151, 4.893, 6.169], [1.87, 5.605, 8.484], [2.647, 4.184, 8.494], [4.549, 8.046, 6.507], [10.038, 4.964, 7.48], [6.948, 2.604, 9.696], [1.309, 6.598, 12.394], [6.581, 6.524, 9.723], [0.224, 9.252, 5.704], [7.831, 7.532, 9.496], [6.677, 8.81, 7.62], [5.79, 6.023, 14.418], [1.114, 0.074, 6.157], [10.056, 5.0, 5.849], [2.691, 8.866, 8.41], [0.391, 0.531, 7.525], [9.628, 1.406, 12.55], [5.519, 8.833, 11.144], [0.072, 7.45, 7.824], [1.223, 1.496, 5.376], [10.471, 6.28, 10.083], [9.086, 3.45, 10.987], [8.544, 4.627, 5.345], [2.604, 9.462, 9.931], [0.797, 4.043, 5.369], [7.396, 4.925, 16.356], [3.434, 2.932, 5.66], [6.649, 9.692, 10.194], [5.918, 7.465, 7.138], [4.088, 4.281, 7.759], [10.306, 6.548, 5.367], [4.978, 3.107, 13.999], [8.363, 1.619, 7.71], [0.286, 5.98, 8.505], [3.414, 1.942, 12.106], [2.669, 10.062, 6.21], [7.484, 3.661, 10.788], [9.507, 0.617, 8.333], [7.537, 9.067, 8.965], [5.611, 6.534, 8.43], [2.092, 7.518, 6.197], [8.942, 9.605, 8.437], [4.738, 3.371, 6.563], [5.898, 7.027, 16.834], [9.748, 1.108, 9.864], [7.131, 2.637, 8.1], [1.788, 3.089, 7.622], [7.883, 2.197, 16.784], [5.706, 2.26, 7.333], [6.842, 6.506, 6.201], [6.66, 3.507, 12.13], [2.406, 0.604, 10.041], [3.459, 2.619, 13.623], [6.469, 2.69, 13.544], [7.209, 5.179, 10.304], [2.959, 3.369, 9.882], [4.03, 9.202, 10.695], [5.698, 7.183, 10.925], [1.419, 8.612, 10.633], [9.977, 2.061, 11.152], [0.453, 7.397, 11.252], [1.808, 2.898, 5.985], [3.081, 8.616, 6.844], [2.087, 2.814, 21.753], [2.027, 9.066, 25.651], [9.052, 5.557, 21.958], [5.528, 9.064, 25.647], [3.912, 5.542, 20.05], [3.793, 6.967, 21.543], [4.043, 8.107, 19.769], [3.778, 2.667, 25.214], [7.221, 0.267, 20.09], [5.505, 4.17, 20.43], [2.046, 8.002, 21.48], [9.011, 0.272, 21.992], [3.781, 4.136, 23.823], [7.28, 4.135, 23.832], [8.983, 9.505, 20.32], [2.037, 6.623, 25.596], [5.872, 9.756, 18.075], [0.277, 4.139, 23.835], [7.277, 2.662, 25.218], [8.583, 10.472, 17.99], [6.759, 2.684, 19.606], [9.027, 6.622, 25.603], [3.746, 1.569, 21.492], [0.338, 1.639, 21.526], [3.794, 3.04, 19.836], [4.013, 0.313, 19.939], [10.482, 8.254, 19.782], [2.031, 3.815, 25.643], [7.282, 1.41, 23.632], [6.732, 1.147, 18.143], [3.786, 6.664, 23.637], [0.27, 1.413, 23.637], [2.061, 5.518, 21.942], [5.53, 5.254, 24.12], [0.275, 9.385, 23.838], [7.281, 6.663, 23.641], [8.914, 2.758, 21.486], [3.776, 9.384, 23.831], [9.026, 3.814, 25.651], [9.095, 4.316, 20.225], [2.074, 4.268, 20.291], [3.779, 7.916, 25.224], [5.552, 9.434, 20.187], [0.278, 7.918, 25.231], [9.028, 5.255, 24.127], [0.44, 2.999, 19.921], [5.529, 1.371, 25.583], [7.278, 7.915, 25.228], [3.777, 1.41, 23.632], [1.992, 0.331, 21.895], [7.28, 9.382, 23.833], [5.529, 6.62, 25.597], [0.271, 7.007, 21.477], [0.276, 2.667, 25.221], [0.005, 0.445, 19.898], [5.529, 10.498, 24.114], [0.28, 6.665, 23.646], [9.026, 9.066, 25.655], [2.026, 0.002, 24.12], [5.525, 3.812, 25.644], [7.311, 6.869, 21.5], [5.525, 0.233, 21.982], [5.551, 5.499, 22.011], [9.197, 4.014, 18.285], [2.026, 1.375, 25.588], [9.026, 0.002, 24.121], [7.196, 1.624, 21.562], [2.031, 5.255, 24.121], [5.497, 2.799, 21.868], [9.024, 1.372, 25.594], [0.271, 5.57, 19.993], [5.596, 8.023, 21.732], [3.485, 10.093, 16.095], [7.665, 3.349, 14.416], [7.784, 8.469, 17.08], [4.629, 4.847, 16.473], [3.267, 6.354, 13.892], [8.275, 8.646, 14.517], [6.02, 8.956, 12.635], [9.832, 3.667, 15.797], [0.21, 7.859, 14.557], [2.174, 4.695, 18.187], [0.251, 4.28, 13.666], [9.84, 7.56, 16.657], [1.356, 5.847, 15.203], [0.125, 5.582, 17.357], [2.592, 3.988, 13.565], [7.523, 6.83, 13.124], [10.204, 1.755, 17.88], [6.612, 1.125, 13.448], [2.004, 9.563, 19.535], [2.718, 8.395, 14.597], [8.997, 8.084, 21.82], [5.113, 1.551, 17.065], [3.761, 6.689, 17.928], [9.354, 5.964, 13.873], [7.386, 8.193, 19.806], [2.582, 8.539, 17.476], [2.972, 1.647, 14.81], [1.903, 0.97, 17.453], [3.368, 2.868, 17.108], [8.125, 10.161, 12.795]]}, "structure_after_r2SCAN": {"cell_angstrom": [10.5, 10.5, 31.0], "elements": "O Si O Si O O Si Si O Si O Si O O O O Si O O O O Si Si O O O Si O O O O O Si O O O O Si O O O O Si O O Si Si Si O O O Si O O Si O O O O O O Si Si O O O O O Si Si Si Si O O O O O Hf O Hf O Hf O O O O Hf O O O Hf O O O Hf Hf O O O O O Hf O O O Hf O O O O O Hf Hf Hf Hf Hf Hf O O Hf O O O O Hf Hf O Hf O O Hf O Hf O O O O Hf Hf Hf O O O O Pm O Pm O Pm O O O Pm O Pm O O Pm O Pm Pm O Pm O O O Pm O O O O O Pm Pm", "tags": "110001111000001110101000011001101010100010010100000011001001111111111100121211121111221212211211111221221222122112122122212212122222111122121211111111111111111111111111111111", "positions_angstrom": [[6.761, 4.996, 19.661], [2.406, 2.027, 10.7], [5.775, 4.204, 5.606], [0.482, 7.724, 6.249], [7.397, 4.171, 7.615], [0.921, 2.556, 11.131], [5.473, 5.36, 15.766], [7.924, 3.263, 16.005], [9.617, 8.191, 11.98], [7.151, 4.893, 6.169], [1.87, 5.605, 8.484], [2.647, 4.184, 8.494], [4.549, 8.046, 6.507], [10.038, 4.964, 7.48], [6.924, 2.652, 9.698], [1.161, 6.545, 12.385], [6.627, 6.522, 9.699], [0.224, 9.252, 5.704], [7.858, 7.535, 9.448], [6.677, 8.81, 7.62], [5.456, 5.939, 14.23], [1.114, 0.074, 6.157], [10.056, 5.0, 5.849], [2.691, 8.866, 8.41], [0.391, 0.531, 7.525], [9.706, 1.217, 12.576], [5.515, 8.848, 11.117], [0.072, 7.45, 7.824], [1.223, 1.496, 5.376], [10.42, 6.287, 10.063], [8.992, 3.33, 11.166], [8.544, 4.627, 5.345], [2.569, 9.433, 9.933], [0.797, 4.043, 5.369], [6.782, 4.491, 16.177], [3.434, 2.932, 5.66], [6.644, 9.689, 10.174], [5.918, 7.465, 7.138], [4.088, 4.281, 7.759], [10.306, 6.548, 5.367], [4.866, 2.832, 13.844], [8.363, 1.619, 7.71], [0.286, 5.98, 8.505], [3.31, 1.785, 12.0], [2.669, 10.062, 6.21], [7.435, 3.697, 10.827], [9.507, 0.617, 8.333], [7.537, 9.067, 8.965], [5.611, 6.534, 8.43], [2.092, 7.518, 6.197], [8.942, 9.605, 8.437], [4.738, 3.371, 6.563], [5.425, 6.662, 16.756], [9.679, 1.075, 9.867], [7.131, 2.637, 8.1], [1.788, 3.089, 7.622], [7.63, 1.698, 16.497], [5.706, 2.26, 7.333], [6.842, 6.506, 6.201], [6.537, 3.837, 12.144], [2.321, 0.564, 9.942], [3.309, 2.431, 13.514], [6.384, 2.64, 13.302], [7.333, 5.199, 10.224], [2.931, 3.344, 9.865], [4.016, 9.182, 10.672], [5.763, 7.187, 10.915], [1.394, 8.561, 10.619], [9.922, 1.955, 11.194], [0.364, 7.405, 11.256], [1.808, 2.898, 5.985], [3.081, 8.616, 6.844], [1.596, 2.462, 21.289], [1.558, 8.726, 25.234], [8.58, 5.174, 21.513], [5.058, 8.724, 25.23], [3.447, 5.208, 19.623], [3.357, 6.607, 21.138], [3.582, 7.763, 19.409], [3.309, 2.327, 24.797], [6.743, -0.074, 19.692], [5.035, 3.835, 20.017], [1.585, 7.623, 21.128], [8.551, -0.065, 21.561], [3.311, 3.796, 23.406], [6.81, 3.795, 23.415], [8.548, 9.169, 19.882], [1.567, 6.283, 25.179], [5.406, 9.444, 17.617], [-0.192, 3.799, 23.418], [6.808, 2.322, 24.801], [8.25, 9.973, 17.743], [6.384, 2.377, 19.24], [8.558, 6.282, 25.186], [3.281, 1.221, 21.067], [-0.136, 1.309, 21.112], [3.324, 2.707, 19.404], [3.526, -0.048, 19.536], [10.055, 7.896, 19.443], [1.562, 3.475, 25.226], [6.812, 1.07, 23.215], [6.323, 0.815, 17.782], [3.316, 6.324, 23.22], [-0.2, 1.073, 23.22], [1.566, 5.154, 21.503], [5.061, 4.913, 23.703], [-0.194, 9.045, 23.421], [6.811, 6.323, 23.224], [8.459, 2.424, 21.068], [3.307, 9.044, 23.414], [8.556, 3.474, 25.234], [8.556, 3.943, 19.763], [1.594, 3.931, 19.861], [3.31, 7.575, 24.807], [5.085, 9.089, 19.782], [-0.192, 7.578, 24.814], [8.558, 4.914, 23.71], [-0.084, 2.662, 19.428], [5.059, 1.03, 25.166], [6.808, 7.575, 24.811], [3.307, 1.069, 23.215], [1.538, -0.009, 21.506], [6.81, 9.042, 23.416], [5.06, 6.28, 25.18], [-0.222, 6.629, 21.068], [-0.193, 2.326, 24.804], [-0.362, 0.075, 19.523], [5.059, 10.158, 23.697], [-0.19, 6.325, 23.229], [8.556, 8.726, 25.238], [1.557, -0.338, 23.703], [5.056, 3.472, 25.227], [6.852, 6.538, 21.086], [5.054, -0.104, 21.562], [5.069, 5.154, 21.591], [8.545, 3.668, 17.73], [1.556, 1.034, 25.171], [8.556, -0.338, 23.704], [6.731, 1.284, 21.159], [1.561, 4.915, 23.704], [5.019, 2.459, 21.444], [8.554, 1.031, 25.178], [-0.266, 5.193, 19.537], [5.155, 7.693, 21.334], [3.044, 9.839, 16.056], [7.517, 3.021, 14.364], [7.348, 8.088, 16.828], [3.988, 4.704, 15.991], [2.933, 6.086, 13.875], [8.02, 8.481, 14.453], [6.025, 8.956, 12.607], [9.576, 3.421, 15.609], [-0.108, 7.531, 14.468], [1.75, 4.435, 17.809], [-0.038, 4.079, 13.608], [9.336, 7.104, 16.446], [0.986, 5.576, 15.086], [-0.276, 5.215, 17.082], [2.371, 3.77, 13.488], [7.202, 6.756, 13.074], [9.825, 1.29, 17.578], [6.685, 1.262, 12.596], [1.55, 9.138, 19.373], [2.407, 8.128, 14.6], [8.514, 7.726, 21.415], [4.682, 1.372, 16.888], [3.212, 6.404, 17.587], [9.08, 5.787, 13.561], [6.93, 7.857, 19.382], [2.024, 8.272, 17.324], [2.801, 1.418, 14.66], [1.457, 0.783, 17.036], [2.912, 2.629, 16.781], [8.094, 10.09, 12.828]]}, "notes_on_the_results": {"known_limit": "Where our DFT code holds a lanthanide's 4f shell in the core, it uses pslibrary's PAW files with an added f projector. That projector was set by agreement with VASP, so a repeat in VASP isn't wholly independent. "}, "run_times": ["melt and quench of 2 cells with the learned potential PET-MAD, 64 runs (174 atoms): 4,081 to 6,000 s each on 4 vCPUs (AMD EPYC).", "r²SCAN relaxation in our DFT code, 128 runs (174 atoms): 169 to 997 s each on 16 vCPUs (AMD EPYC, Intel Xeon).", "HSE06 single point in our DFT code, 4 runs (174 atoms): 548 to 1,548 s each on 16 vCPUs (AMD EPYC, Intel Xeon)."]}